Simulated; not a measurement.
{"material": "PtSb on AlGaN₂(000-1)", "family": "contacts to nitride semiconductors", "design": {"semiconductor": "AlGaN2", "face": "(000-1)", "contact": "PtSb"}, "name": "PtSb on AlGaN₂(000-1)", "semiconductor": "AlGaN2", "semiconductor_face": "(000-1)", "contact": "PtSb", "contact_structure": "relaxed from COD 1538731", "contact_space_group": "P6_3/mmc", "spin": "none, so any magnetic order is left out", "terminating_element": null, "segregated_element": null, "method": "Periodic cells of alternating semiconductor and contact, each with two interfaces and its own orientation of the contact, which takes the strain. The learned potential PET-MAD chose each cell's endings and arrangement. Our DFT code then relaxed all but the semiconductor's middle in r²SCAN (PAW, 480 eV). A barrier joins r²SCAN's Fermi level to the bulk's HSE06 band edges through the electrostatic potential in that middle, with spin–orbit coupling in the valence edge. It is the named face's, and the interface energy is the mean of that face's and the opposite one's. The interface energy is against the bulk semiconductor and the strained contact, whose strain energy is the learned potential's, at the chemical potentials given, which are in the middle of any range that is left free, and against the pure element for any added atoms. That with no reservoir has each cell at the potentials that favour it least, of those that the two crystals allow with the difference between the two mixed elements held as given. A relaxation has settled once its forces are under 0.12 eV/Å and the next step promises under 0.03 eV, or once they are under 0.35 eV/Å and two steps have gained under 0.03 eV.", "check_against_measurements": {"summary": "This method failed its comparison with measurements on such contacts. Against published electron barriers of 13 contacts on GaN and AlN, it was 1.16 eV off (root mean square), though studies of n-type and p-type layers differ by more than that among themselves. Within one study, the difference between two contacts was 1.00 eV off, which is worse than the 0.42 eV of predicting none. AlGaN₂, BN, most compounds and interface energies are unchecked. That comparison came before the search was made to favour stoichiometric faces, and a rerun of most of its cases was still worse than predicting none. The calculated gaps of GaN and AlN are 3.15 and 5.61 eV, against a measured 3.43 (Liu et al., MRS Proceedings) and 6.02 (Physical Review B 82, 075208, 2010). So these values are this method's, and aren't known to be a real contact's.", "properties": {}}, "notes": ["across this face the ordered alloy is a stack of pure planes, and each face is tried with only three of its four endings, so which parent compound's layer the contact meets, and a surplus of up to a plane, needn't be a preference", "on this polar face the barrier is rough, as the potential's slope in the semiconductor's middle is followed in a straight line to the face", "every interface is clean and at 0 K; the search lets the outer 3 to 4 Å of each crystal mix, which for a reactive metal can take up most or all of the contact, as that may be only 11 Å thick", "the search is short and can miss the lowest arrangement, and the barriers have no image lowering or band bending", "the k-mesh is shifted to leave out the zone's centre, so states at a band's very edge aren't sampled; a negative barrier means that the Fermi level lies in the band, and its size is rough", "VASP supplied the band edges' small steps from the k-mesh to the true extrema, and the spin–orbit shift", "the two mixed elements' chemical potentials differ as the energies of formation of AlN and GaN do, or as nearly as the contact allows", "in choosing the cells, any more or less N than a stoichiometric face has was priced at whichever end of the semiconductor's range of chemical potentials favours it least", "AlGaN₂ is an ordered crystal, which stands for the alloy with equal parts", "the search could add or remove outer atoms, so the element that meets the contact needn't be the one that usually ends this face"], "electron_barrier_eV": 2.95, "hole_barrier_eV": 1.24, "hse06_band_gap_eV": 4.18, "interface_energy_J_per_m2": 2.04, "interface_energy_with_no_reservoir_J_per_m2": 2.37, "values_are": "means over the cells", "cells_without_a_result": 0, "barrier_standard_error_eV": 0.19, "barrier_standard_error_is": "from the 0.27 eV by which such a contact's cells usually scatter", "chemical_potentials_against_the_elements_eV": {"Al": -2.6, "Ga": -0.65, "N": -0.65, "Pt": -0.43, "Sb": -0.43}, "cells": [{"contact_face": "(0001)", "contact_strains_percent": [-0.4, -0.4], "area_angstrom2": 60.0, "formula": "Al35Ga28N63Pt20Sb24", "electron_barrier_eV": 2.76, "hole_barrier_eV": 1.42, "interface_energy_J_per_m2": 2.1, "rough_electron_barrier_at_the_opposite_face_eV": 0.73, "k_mesh": [4, 4, 1], "largest_force_eV_per_angstrom": 0.04, "relaxation_settled": true, "thickest_mixed_layer_angstrom": 0.0, "contact_atoms": 44, "contact_atoms_over_3.6_angstrom_from_the_semiconductors": 34, "structure_from_the_learned_potential": {"lattice_angstrom": [[6.291, 5.448, 0.0], [-7.864, 2.724, 0.0], [0.092, 3.606, 39.319]], "species": ["Sb", "Sb", "Sb", "Sb", "Pt", "Pt", "Pt", "Pt", "Sb", "Sb", "Sb", "Sb", "Al", "Al", "Al", "Al", "N", "N", "N", "N", "N", "N", "N", "Al", "Al", "Al", "Ga", "Ga", "Ga", "Ga", "N", "Ga", "N", "Ga", "N", "N", "N", "N", "N", "Ga", "Al", "Al", "Al", "Al", "Al", "Al", "Al", "N", "N", "N", "N", "N", "N", "N", "Ga", "Ga", "Ga", "Ga", "Ga", "Ga", "Ga", "N", "N", "N", "N", "N", "N", "N", "Al", "Al", "Al", "Al", "Al", "Al", "Al", "N", "N", "N", "N", "N", "N", "N", "Ga", "Ga", "Ga", "Ga", "Ga", "Ga", "Ga", "N", "N", "N", "N", "N", "N", "N", "Al", "Al", "Al", "Al", "Al", "Al", "Al", "N", "N", "N", "N", "N", "N", "N", "Ga", "Ga", "Ga", "Ga", "Ga", "Ga", "Ga", "N", "N", "N", "N", "N", "N", "N", "Al", "Al", "Al", "Al", "Al", "Al", "Al", "N", "N", "N", "N", "N", "N", "N", "Sb", "Sb", "Sb", "Sb", "Pt", "Pt", "Pt", "Pt", "Sb", "Sb", "Sb", "Sb", "Pt", "Pt", "Pt", "Pt", "Sb", "Sb", "Sb", "Sb", "Pt", "Pt", "Pt", "Pt", "Sb", "Sb", "Sb", "Sb", "Pt", "Pt", "Pt", "Pt"], "cartesian_positions_angstrom": [[-3.201, 3.617, -15.796], [-0.021, 6.355, -15.766], [0.709, 2.277, -15.767], [3.877, 4.948, -15.768], [-3.924, 1.329, -14.394], [-4.815, 5.398, -14.388], [-0.863, 4.128, -14.404], [-7.892, 2.714, -13.043], [-1.696, 2.011, -13.049], [-5.31, 3.13, -13.046], [1.488, 4.538, -12.98], [-2.553, 5.724, -13.064], [-1.615, 2.68, -10.436], [-4.732, 2.78, -10.442], [3.12, 5.42, -10.392], [-3.086, 5.43, -10.446], [-0.038, 3.619, -9.916], [-3.146, 3.631, -9.888], [3.172, 3.605, -9.925], [-1.585, 0.853, -9.911], [1.584, 6.39, -9.92], [-6.328, 3.674, -9.92], [-1.511, 6.362, -9.929], [1.558, 2.769, -10.43], [0.052, 5.429, -10.449], [-1.571, 8.169, -10.597], [-3.145, 3.631, -7.899], [3.154, 3.62, -7.895], [1.574, 6.368, -7.895], [-1.565, 0.887, -7.916], [1.57, 2.727, -7.291], [-6.31, 3.638, -7.927], [0.006, 5.446, -7.291], [-1.554, 6.367, -7.932], [0.003, -0.004, -7.278], [-1.578, 2.707, -7.288], [-4.731, 2.736, -7.291], [3.142, 5.442, -7.293], [-3.127, 5.453, -7.292], [-0.012, 3.628, -7.897], [-4.721, 2.728, -5.37], [-3.137, 5.45, -5.371], [-1.573, 2.718, -5.368], [0.002, 5.448, -5.369], [0.003, -0.002, -5.366], [1.574, 2.724, -5.369], [3.147, 5.447, -5.369], [-6.291, 3.634, -4.823], [3.148, 3.63, -4.829], [-3.145, 3.632, -4.829], [-1.569, 6.354, -4.823], [-1.573, 0.904, -4.824], [-0.001, 3.63, -4.828], [1.573, 6.357, -4.829], [-6.291, 3.632, -2.846], [3.145, 3.632, -2.846], [-3.145, 3.632, -2.846], [-1.573, 6.356, -2.846], [-1.573, 0.908, -2.846], [0.0, 3.632, -2.846], [1.573, 6.356, -2.846], [-4.718, 2.724, -2.178], [-3.145, 5.448, -2.178], [-1.573, 2.724, -2.178], [0.0, 5.448, -2.178], [0.0, 0.0, -2.178], [1.573, 2.724, -2.178], [3.145, 5.448, -2.178], [-4.718, 2.724, -0.286], [-3.145, 5.448, -0.286], [-1.573, 2.724, -0.286], [0.0, 5.448, -0.286], [0.0, 0.0, -0.286], [1.573, 2.724, -0.286], [3.145, 5.448, -0.286], [-6.291, 3.632, 0.286], [3.145, 3.632, 0.286], [-3.145, 3.632, 0.286], [-1.573, 6.356, 0.286], [-1.573, 0.908, 0.286], [0.0, 3.632, 0.286], [1.573, 6.356, 0.286], [-6.291, 3.632, 2.252], [3.145, 3.632, 2.252], [-3.145, 3.632, 2.252], [-1.573, 6.356, 2.252], [-1.573, 0.908, 2.252], [0.0, 3.632, 2.252], [1.573, 6.356, 2.252], [-4.718, 2.724, 2.919], [-3.145, 5.448, 2.919], [-1.573, 2.724, 2.919], [0.0, 5.448, 2.919], [0.0, 0.0, 2.919], [1.573, 2.724, 2.919], [3.145, 5.448, 2.919], [-4.717, 2.724, 4.806], [-3.146, 5.446, 4.812], [-1.567, 2.723, 4.819], [-0.0, 5.446, 4.818], [0.004, 0.0, 4.812], [1.573, 2.728, 4.819], [3.146, 5.45, 4.813], [-6.283, 3.63, 5.391], [3.15, 3.635, 5.382], [-3.15, 3.626, 5.388], [-1.577, 6.357, 5.38], [-1.57, 0.902, 5.382], [0.001, 3.633, 5.397], [1.571, 6.362, 5.391], [-3.148, 3.611, 7.347], [-1.583, 6.364, 7.338], [-6.27, 3.64, 7.352], [1.558, 6.368, 7.353], [3.157, 3.639, 7.342], [-1.572, 0.894, 7.343], [0.002, 3.634, 7.378], [-1.582, 2.698, 7.981], [1.602, 2.729, 7.993], [3.123, 5.46, 8.007], [-0.021, 5.475, 7.995], [-7.838, 2.735, 8.005], [-3.144, 5.421, 8.002], [-4.717, 2.724, 8.093], [-1.48, 2.648, 9.871], [1.596, 2.842, 9.887], [-0.112, 5.412, 9.888], [0.01, 0.016, 9.897], [3.143, 5.454, 9.903], [-3.15, 5.424, 9.891], [-4.712, 2.72, 9.995], [-0.001, 3.635, 10.313], [-1.561, 0.833, 10.455], [3.219, 3.677, 10.469], [-3.066, 3.549, 10.529], [-1.664, 6.395, 10.48], [-6.256, 3.733, 10.533], [1.47, 6.327, 10.535], [-2.47, 3.245, 12.582], [-3.102, 7.201, 12.312], [-6.276, 4.345, 12.593], [0.971, 5.952, 12.592], [0.032, 3.603, 13.663], [3.199, 6.38, 13.826], [-3.948, 4.963, 13.824], [-0.725, 7.644, 13.826], [-0.738, 1.331, 15.178], [-1.54, 5.4, 15.178], [2.388, 4.063, 15.184], [-4.679, 2.689, 15.348], [3.185, 6.292, 16.635], [-0.772, 7.688, 16.633], [0.037, 3.59, 16.559], [-3.875, 4.97, 16.635], [4.76, 4.502, 18.008], [0.812, 5.843, 17.996], [1.604, 1.801, 17.993], [-2.292, 3.136, 17.996], [3.2, 6.31, 19.385], [-0.751, 7.68, 19.38], [0.045, 3.595, 19.42], [-3.88, 4.97, 19.383], [-0.726, 1.361, 20.809], [-4.672, 2.686, 20.759], [2.363, 4.042, 20.81], [-1.504, 5.379, 20.809], [3.147, 6.357, 22.134], [-0.684, 7.692, 22.125], [0.042, 3.593, 22.377], [-3.905, 4.897, 22.131]]}, "structure_relaxed_in_r2scan": {"lattice_angstrom": [[6.291, 5.448, 0.0], [-7.864, 2.724, 0.0], [0.149, 3.634, 39.335]], "species": ["Sb", "Sb", "Sb", "Sb", "Pt", "Pt", "Pt", "Pt", "Sb", "Sb", "Sb", "Sb", "Al", "Al", "Al", "Al", "N", "N", "N", "N", "N", "N", "N", "Al", "Al", "Al", "Ga", "Ga", "Ga", "Ga", "N", "Ga", "N", "Ga", "N", "N", "N", "N", "N", "Ga", "Al", "Al", "Al", "Al", "Al", "Al", "Al", "N", "N", "N", "N", "N", "N", "N", "Ga", "Ga", "Ga", "Ga", "Ga", "Ga", "Ga", "N", "N", "N", "N", "N", "N", "N", "Al", "Al", "Al", "Al", "Al", "Al", "Al", "N", "N", "N", "N", "N", "N", "N", "Ga", "Ga", "Ga", "Ga", "Ga", "Ga", "Ga", "N", "N", "N", "N", "N", "N", "N", "Al", "Al", "Al", "Al", "Al", "Al", "Al", "N", "N", "N", "N", "N", "N", "N", "Ga", "Ga", "Ga", "Ga", "Ga", "Ga", "Ga", "N", "N", "N", "N", "N", "N", "N", "Al", "Al", "Al", "Al", "Al", "Al", "Al", "N", "N", "N", "N", "N", "N", "N", "Sb", "Sb", "Sb", "Sb", "Pt", "Pt", "Pt", "Pt", "Sb", "Sb", "Sb", "Sb", "Pt", "Pt", "Pt", "Pt", "Sb", "Sb", "Sb", "Sb", "Pt", "Pt", "Pt", "Pt", "Sb", "Sb", "Sb", "Sb", "Pt", "Pt", "Pt", "Pt"], "cartesian_positions_angstrom": [[-3.211, 3.596, -15.807], [-0.041, 6.337, -15.761], [0.692, 2.286, -15.781], [3.864, 4.927, -15.782], [-3.902, 1.323, -14.422], [-4.809, 5.37, -14.426], [-0.882, 4.101, -14.424], [-7.87, 2.686, -12.955], [-1.682, 1.953, -13.064], [-5.307, 3.119, -13.061], [1.501, 4.521, -13.016], [-2.55, 5.716, -13.07], [-1.621, 2.68, -10.466], [-4.73, 2.787, -10.47], [3.132, 5.427, -10.464], [-3.087, 5.429, -10.462], [-0.037, 3.627, -9.935], [-3.145, 3.631, -9.872], [3.168, 3.612, -9.932], [-1.586, 0.863, -9.889], [1.585, 6.389, -9.935], [-6.318, 3.679, -9.9], [-1.522, 6.359, -9.899], [1.557, 2.764, -10.475], [0.036, 5.447, -10.503], [-1.569, 8.169, -10.559], [-3.145, 3.632, -7.911], [3.154, 3.625, -7.929], [1.574, 6.369, -7.934], [-1.569, 0.891, -7.927], [1.57, 2.736, -7.287], [-6.306, 3.644, -7.934], [0.01, 5.446, -7.286], [-1.555, 6.365, -7.936], [0.003, -0.001, -7.267], [-1.572, 2.714, -7.277], [-4.728, 2.731, -7.279], [3.138, 5.444, -7.287], [-3.134, 5.454, -7.28], [-0.012, 3.632, -7.935], [-4.722, 2.726, -5.376], [-3.142, 5.451, -5.376], [-1.572, 2.721, -5.375], [0.003, 5.448, -5.379], [0.001, 0.0, -5.372], [1.572, 2.728, -5.379], [3.144, 5.448, -5.379], [-6.291, 3.636, -4.816], [3.146, 3.632, -4.819], [-3.145, 3.633, -4.819], [-1.569, 6.356, -4.815], [-1.574, 0.906, -4.816], [-0.0, 3.633, -4.818], [1.573, 6.358, -4.818], [-6.291, 3.632, -2.846], [3.145, 3.632, -2.846], [-3.145, 3.632, -2.846], [-1.573, 6.356, -2.846], [-1.573, 0.908, -2.846], [0.0, 3.632, -2.846], [1.573, 6.356, -2.846], [-4.718, 2.724, -2.178], [-3.145, 5.448, -2.178], [-1.573, 2.724, -2.178], [0.0, 5.448, -2.178], [0.0, 0.0, -2.178], [1.573, 2.724, -2.178], [3.145, 5.448, -2.178], [-4.718, 2.724, -0.286], [-3.145, 5.448, -0.286], [-1.573, 2.724, -0.286], [0.0, 5.448, -0.286], [0.0, 0.0, -0.286], [1.573, 2.724, -0.286], [3.145, 5.448, -0.286], [-6.291, 3.632, 0.286], [3.145, 3.632, 0.286], [-3.145, 3.632, 0.286], [-1.573, 6.356, 0.286], [-1.573, 0.908, 0.286], [0.0, 3.632, 0.286], [1.573, 6.356, 0.286], [-6.291, 3.632, 2.252], [3.145, 3.632, 2.252], [-3.145, 3.632, 2.252], [-1.573, 6.356, 2.252], [-1.573, 0.908, 2.252], [0.0, 3.632, 2.252], [1.573, 6.356, 2.252], [-4.718, 2.724, 2.919], [-3.145, 5.448, 2.919], [-1.573, 2.724, 2.919], [0.0, 5.448, 2.919], [0.0, 0.0, 2.919], [1.573, 2.724, 2.919], [3.145, 5.448, 2.919], [-4.717, 2.723, 4.811], [-3.146, 5.446, 4.818], [-1.568, 2.722, 4.827], [-0.001, 5.446, 4.826], [0.003, -0.002, 4.818], [1.574, 2.727, 4.826], [3.147, 5.45, 4.819], [-6.282, 3.628, 5.384], [3.152, 3.636, 5.378], [-3.151, 3.627, 5.382], [-1.578, 6.357, 5.378], [-1.569, 0.9, 5.379], [0.002, 3.632, 5.389], [1.574, 6.363, 5.384], [-3.148, 3.613, 7.349], [-1.582, 6.364, 7.346], [-6.269, 3.635, 7.352], [1.564, 6.368, 7.353], [3.161, 3.637, 7.348], [-1.571, 0.892, 7.35], [0.004, 3.633, 7.383], [-1.583, 2.7, 7.965], [1.605, 2.723, 7.973], [3.126, 5.458, 8.003], [-0.014, 5.475, 7.975], [-7.837, 2.735, 8.004], [-3.141, 5.42, 8.001], [-4.715, 2.722, 8.081], [-1.478, 2.649, 9.861], [1.596, 2.842, 9.871], [-0.111, 5.408, 9.873], [0.009, 0.012, 9.909], [3.149, 5.451, 9.911], [-3.145, 5.428, 9.903], [-4.71, 2.72, 9.989], [0.002, 3.634, 10.268], [-1.559, 0.844, 10.445], [3.211, 3.671, 10.457], [-3.066, 3.545, 10.526], [-1.647, 6.388, 10.465], [-6.249, 3.736, 10.529], [1.472, 6.326, 10.527], [-2.465, 3.236, 12.582], [-3.109, 7.198, 12.362], [-6.274, 4.346, 12.588], [0.98, 5.951, 12.58], [0.042, 3.613, 13.577], [3.18, 6.394, 13.827], [-3.986, 4.924, 13.823], [-0.701, 7.63, 13.814], [-0.765, 1.315, 15.172], [-1.587, 5.402, 15.171], [2.357, 4.07, 15.159], [-4.716, 2.691, 15.35], [3.193, 6.292, 16.641], [-0.856, 7.68, 16.622], [-0.012, 3.596, 16.461], [-3.879, 5.014, 16.634], [4.752, 4.51, 18.017], [0.784, 5.813, 18.003], [1.568, 1.828, 18.009], [-2.263, 3.149, 17.99], [3.189, 6.267, 19.383], [-0.77, 7.684, 19.359], [0.044, 3.598, 19.435], [-3.894, 5.007, 19.379], [-0.729, 1.366, 20.774], [-4.702, 2.69, 20.683], [2.325, 4.036, 20.82], [-1.512, 5.398, 20.763], [3.118, 6.414, 22.11], [-0.666, 7.732, 22.119], [0.092, 3.618, 22.446], [-3.907, 4.845, 22.119]]}}, {"contact_face": "(10-10)", "contact_strains_percent": [0.4, -1.4], "area_angstrom2": 68.5, "formula": "Al40Ga33N72Pt31Sb24", "electron_barrier_eV": 3.13, "hole_barrier_eV": 1.05, "interface_energy_J_per_m2": 1.99, "rough_electron_barrier_at_the_opposite_face_eV": 1.78, "k_mesh": [6, 2, 1], "largest_force_eV_per_angstrom": 0.093, "relaxation_settled": true, "thickest_mixed_layer_angstrom": 0.0, "contact_atoms": 55, "contact_atoms_over_3.6_angstrom_from_the_semiconductors": 34, "structure_from_the_learned_potential": {"lattice_angstrom": [[4.718, 2.724, 0.0], [-6.291, 10.896, 0.0], [-4.135, 2.45, 39.68]], "species": ["Sb", "Sb", "Sb", "Sb", "Sb", "Sb", "Pt", "Pt", "Pt", "Pt", "Pt", "Pt", "Pt", "Al", "Al", "Al", "Al", "Al", "Al", "Al", "N", "N", "N", "N", "N", "N", "N", "N", "Al", "Ga", "Ga", "Ga", "Ga", "Ga", "Ga", "Ga", "Ga", "N", "N", "N", "N", "N", "N", "N", "N", "Al", "Al", "Al", "Al", "Al", "Al", "Al", "Al", "N", "N", "N", "N", "N", "N", "N", "N", "Ga", "Ga", "Ga", "Ga", "Ga", "Ga", "Ga", "Ga", "N", "N", "N", "N", "N", "N", "N", "N", "Al", "Al", "Al", "Al", "Al", "Al", "Al", "Al", "N", "N", "N", "N", "N", "N", "N", "N", "Ga", "Ga", "Ga", "Ga", "Ga", "Ga", "Ga", "Ga", "N", "N", "N", "N", "N", "N", "N", "N", "Al", "Al", "Al", "Al", "Al", "Al", "Al", "Al", "N", "N", "N", "N", "N", "N", "N", "N", "Ga", "Ga", "Ga", "Ga", "Ga", "Ga", "Ga", "Ga", "N", "N", "N", "N", "N", "N", "N", "N", "Al", "Al", "Al", "Al", "Al", "Al", "Al", "Al", "N", "N", "N", "N", "N", "N", "N", "N", "Ga", "Pt", "Pt", "Pt", "Pt", "Pt", "Pt", "Sb", "Sb", "Sb", "Sb", "Sb", "Sb", "Pt", "Pt", "Pt", "Pt", "Pt", "Pt", "Sb", "Sb", "Sb", "Sb", "Sb", "Sb", "Pt", "Pt", "Pt", "Pt", "Pt", "Pt", "Sb", "Sb", "Sb", "Sb", "Sb", "Sb", "Pt", "Pt", "Pt", "Pt", "Pt", "Pt"], "cartesian_positions_angstrom": [[-4.482, 7.655, -15.169], [-0.33, 0.454, -15.164], [-2.345, 4.089, -15.137], [1.02, 3.746, -13.846], [-0.957, 7.181, -13.845], [-3.22, 10.849, -13.711], [3.14, 2.463, -12.786], [-0.999, 9.661, -12.792], [-3.186, 8.013, -12.774], [0.612, 1.406, -12.772], [-1.221, 4.746, -12.703], [-5.314, 9.644, -12.597], [1.227, 6.146, -12.689], [-1.577, 2.779, -10.586], [-3.092, 5.411, -10.584], [-4.723, 8.172, -10.536], [-6.294, 10.886, -10.533], [-1.616, 8.212, -10.538], [1.587, 2.662, -10.537], [0.003, 5.447, -10.492], [0.025, 9.049, -9.986], [3.132, 3.663, -9.981], [-1.572, 6.388, -9.956], [0.028, 3.612, -9.957], [1.582, 6.358, -9.875], [-1.593, 11.789, -9.858], [1.561, 0.89, -9.851], [-3.163, 9.078, -9.852], [-3.164, 10.884, -10.293], [0.01, 9.068, -7.968], [3.14, 3.644, -7.966], [-1.572, 6.362, -7.956], [0.006, 3.627, -7.956], [1.58, 6.358, -7.909], [-1.569, 11.804, -7.886], [1.559, 0.911, -7.877], [-3.148, 9.064, -7.878], [-3.152, 10.89, -7.262], [-0.005, 5.443, -7.3], [-3.139, 5.457, -7.291], [-1.56, 2.723, -7.29], [1.578, 2.737, -7.286], [-1.557, 8.168, -7.287], [-0.004, 10.872, -7.272], [4.697, 2.729, -7.272], [0.0, 10.885, -5.37], [-3.148, 10.893, -5.361], [1.577, 8.174, -5.382], [-1.562, 8.167, -5.378], [3.15, 5.448, -5.382], [-0.001, 5.446, -5.388], [-0.008, 0.004, -5.369], [1.574, 2.734, -5.378], [-1.572, 11.802, -4.813], [-4.722, 11.808, -4.816], [0.004, 9.074, -4.81], [-3.142, 9.073, -4.816], [1.573, 6.355, -4.824], [-1.571, 6.353, -4.817], [3.143, 3.636, -4.81], [-0.0, 3.633, -4.816], [-1.573, 11.804, -2.846], [-4.718, 11.804, -2.846], [0.0, 9.08, -2.846], [-3.145, 9.08, -2.846], [1.573, 6.356, -2.846], [-1.573, 6.356, -2.846], [3.145, 3.632, -2.846], [0.0, 3.632, -2.846], [0.0, 10.896, -2.178], [-3.145, 10.896, -2.178], [1.573, 8.172, -2.178], [-1.573, 8.172, -2.178], [3.145, 5.448, -2.178], [0.0, 5.448, -2.178], [0.0, 0.0, -2.178], [1.573, 2.724, -2.178], [0.0, 10.896, -0.286], [-3.145, 10.896, -0.286], [1.573, 8.172, -0.286], [-1.573, 8.172, -0.286], [3.145, 5.448, -0.286], [0.0, 5.448, -0.286], [0.0, 0.0, -0.286], [1.573, 2.724, -0.286], [-1.573, 11.804, 0.286], [-4.718, 11.804, 0.286], [0.0, 9.08, 0.286], [-3.145, 9.08, 0.286], [1.573, 6.356, 0.286], [-1.573, 6.356, 0.286], [3.145, 3.632, 0.286], [0.0, 3.632, 0.286], [-1.573, 11.804, 2.252], [-4.718, 11.804, 2.252], [0.0, 9.08, 2.252], [-3.145, 9.08, 2.252], [1.573, 6.356, 2.252], [-1.573, 6.356, 2.252], [3.145, 3.632, 2.252], [0.0, 3.632, 2.252], [0.0, 10.896, 2.919], [-3.145, 10.896, 2.919], [1.573, 8.172, 2.919], [-1.573, 8.172, 2.919], [3.145, 5.448, 2.919], [0.0, 5.448, 2.919], [0.0, 0.0, 2.919], [1.573, 2.724, 2.919], [0.004, 10.893, 4.821], [-3.141, 10.898, 4.814], [1.575, 8.17, 4.815], [-1.572, 8.169, 4.813], [3.145, 5.451, 4.815], [0.001, 5.449, 4.828], [-0.0, 0.005, 4.821], [1.571, 2.726, 4.813], [-1.57, 11.806, 5.374], [-4.712, 11.808, 5.383], [-0.0, 9.07, 5.383], [-3.139, 9.082, 5.383], [1.578, 6.358, 5.391], [-1.578, 6.357, 5.389], [3.137, 3.636, 5.383], [-0.001, 3.626, 5.388], [-1.567, 11.808, 7.336], [0.0, 9.054, 7.351], [-3.123, 9.079, 7.352], [1.583, 0.929, 7.351], [3.123, 3.646, 7.35], [1.586, 6.365, 7.368], [-0.008, 3.621, 7.362], [-1.588, 6.355, 7.363], [-0.004, 0.017, 7.949], [-4.707, 8.161, 7.95], [0.002, 5.45, 7.953], [-3.139, 10.9, 8.006], [1.564, 2.736, 8.044], [-1.568, 8.16, 8.046], [3.144, 5.441, 8.046], [1.564, 8.176, 8.049], [-0.011, 0.046, 9.82], [-4.685, 8.137, 9.822], [-0.001, 5.447, 9.832], [-3.123, 10.907, 9.908], [1.549, 2.758, 9.981], [-1.555, 8.132, 9.983], [-1.564, 2.719, 9.986], [-3.147, 5.457, 9.99], [-1.514, 11.838, 10.331], [1.574, 0.915, 10.405], [-3.139, 9.076, 10.406], [1.554, 6.344, 10.408], [-1.549, 6.294, 10.469], [-0.039, 3.681, 10.467], [3.154, 3.603, 10.477], [-0.022, 9.101, 10.482], [-0.863, 12.219, 12.091], [-0.762, 4.999, 12.305], [-3.192, 8.766, 12.55], [1.3, 1.026, 12.554], [1.606, 6.364, 12.507], [3.434, 2.908, 12.575], [-0.516, 9.694, 12.583], [-0.803, 7.269, 13.593], [1.182, 3.821, 13.595], [-2.799, 11.08, 13.785], [-2.099, 4.223, 14.802], [0.037, 0.638, 14.868], [-4.137, 7.875, 14.868], [-4.02, 10.382, 16.188], [0.123, 3.139, 16.049], [-1.928, 6.687, 16.046], [-1.649, 11.76, 16.163], [2.494, 4.48, 16.097], [0.411, 8.083, 16.081], [-1.798, 9.219, 17.301], [2.371, 1.994, 17.315], [0.31, 5.62, 17.294], [-5.222, 9.692, 18.562], [-1.001, 2.442, 18.514], [-3.1, 6.057, 18.502], [1.214, 1.305, 19.736], [-0.871, 4.927, 19.732], [-2.976, 8.55, 19.706], [3.566, 2.682, 19.744], [1.487, 6.297, 19.717], [-0.615, 9.908, 19.728], [-2.849, 11.055, 20.932], [1.362, 3.814, 20.951], [-0.753, 7.416, 20.931], [0.034, 0.621, 22.173], [-2.064, 4.239, 22.164], [-4.151, 7.879, 22.131], [0.169, 3.112, 23.334], [-1.941, 6.77, 23.348], [-4.004, 10.348, 23.351], [2.531, 4.485, 23.436], [0.434, 8.124, 23.355], [-1.649, 11.739, 23.353]]}, "structure_relaxed_in_r2scan": {"lattice_angstrom": [[4.718, 2.724, 0.0], [-6.291, 10.896, 0.0], [-4.121, 2.457, 39.67]], "species": ["Sb", "Sb", "Sb", "Sb", "Sb", "Sb", "Pt", "Pt", "Pt", "Pt", "Pt", "Pt", "Pt", "Al", "Al", "Al", "Al", "Al", "Al", "Al", "N", "N", "N", "N", "N", "N", "N", "N", "Al", "Ga", "Ga", "Ga", "Ga", "Ga", "Ga", "Ga", "Ga", "N", "N", "N", "N", "N", "N", "N", "N", "Al", "Al", "Al", "Al", "Al", "Al", "Al", "Al", "N", "N", "N", "N", "N", "N", "N", "N", "Ga", "Ga", "Ga", "Ga", "Ga", "Ga", "Ga", "Ga", "N", "N", "N", "N", "N", "N", "N", "N", "Al", "Al", "Al", "Al", "Al", "Al", "Al", "Al", "N", "N", "N", "N", "N", "N", "N", "N", "Ga", "Ga", "Ga", "Ga", "Ga", "Ga", "Ga", "Ga", "N", "N", "N", "N", "N", "N", "N", "N", "Al", "Al", "Al", "Al", "Al", "Al", "Al", "Al", "N", "N", "N", "N", "N", "N", "N", "N", "Ga", "Ga", "Ga", "Ga", "Ga", "Ga", "Ga", "Ga", "N", "N", "N", "N", "N", "N", "N", "N", "Al", "Al", "Al", "Al", "Al", "Al", "Al", "Al", "N", "N", "N", "N", "N", "N", "N", "N", "Ga", "Pt", "Pt", "Pt", "Pt", "Pt", "Pt", "Sb", "Sb", "Sb", "Sb", "Sb", "Sb", "Pt", "Pt", "Pt", "Pt", "Pt", "Pt", "Sb", "Sb", "Sb", "Sb", "Sb", "Sb", "Pt", "Pt", "Pt", "Pt", "Pt", "Pt", "Sb", "Sb", "Sb", "Sb", "Sb", "Sb", "Pt", "Pt", "Pt", "Pt", "Pt", "Pt"], "cartesian_positions_angstrom": [[-4.494, 7.634, -15.175], [-0.349, 0.462, -15.171], [-2.347, 4.087, -15.173], [1.021, 3.76, -13.853], [-0.955, 7.172, -13.853], [-3.243, 10.832, -13.682], [3.101, 2.456, -12.803], [-1.03, 9.629, -12.806], [-3.196, 7.952, -12.788], [0.555, 1.434, -12.783], [-1.216, 4.739, -12.728], [-5.331, 9.639, -12.58], [1.237, 6.166, -12.696], [-1.573, 2.788, -10.596], [-3.087, 5.411, -10.595], [-4.718, 8.178, -10.548], [-6.284, 10.892, -10.545], [-1.609, 8.223, -10.533], [1.596, 2.664, -10.532], [0.007, 5.451, -10.509], [0.034, 9.058, -9.968], [3.142, 3.669, -9.968], [-1.565, 6.396, -9.95], [0.038, 3.617, -9.948], [1.586, 6.361, -9.863], [-1.59, 11.793, -9.851], [1.572, 0.891, -9.844], [-3.159, 9.086, -9.845], [-3.157, 10.888, -10.292], [0.014, 9.069, -7.977], [3.143, 3.647, -7.976], [-1.571, 6.363, -7.968], [0.007, 3.628, -7.967], [1.579, 6.358, -7.921], [-1.566, 11.806, -7.895], [1.562, 0.914, -7.888], [-3.144, 9.066, -7.889], [-3.149, 10.893, -7.256], [-0.006, 5.444, -7.294], [-3.137, 5.458, -7.284], [-1.559, 2.724, -7.284], [1.58, 2.74, -7.28], [-1.554, 8.17, -7.281], [-0.0, 10.876, -7.268], [4.701, 2.732, -7.268], [0.001, 10.885, -5.372], [-3.146, 10.895, -5.364], [1.576, 8.175, -5.386], [-1.563, 8.167, -5.381], [3.15, 5.449, -5.385], [-0.002, 5.446, -5.391], [-0.008, 0.005, -5.372], [1.574, 2.733, -5.381], [-1.57, 11.805, -4.81], [-4.72, 11.808, -4.813], [0.003, 9.075, -4.807], [-3.142, 9.075, -4.813], [1.573, 6.356, -4.821], [-1.57, 6.354, -4.812], [3.143, 3.636, -4.807], [0.0, 3.634, -4.812], [-1.573, 11.804, -2.846], [-4.718, 11.804, -2.846], [0.0, 9.08, -2.846], [-3.145, 9.08, -2.846], [1.573, 6.356, -2.846], [-1.573, 6.356, -2.846], [3.145, 3.632, -2.846], [0.0, 3.632, -2.846], [0.0, 10.896, -2.178], [-3.145, 10.896, -2.178], [1.573, 8.172, -2.178], [-1.573, 8.172, -2.178], [3.145, 5.448, -2.178], [0.0, 5.448, -2.178], [0.0, 0.0, -2.178], [1.573, 2.724, -2.178], [0.0, 10.896, -0.286], [-3.145, 10.896, -0.286], [1.573, 8.172, -0.286], [-1.573, 8.172, -0.286], [3.145, 5.448, -0.286], [0.0, 5.448, -0.286], [0.0, 0.0, -0.286], [1.573, 2.724, -0.286], [-1.573, 11.804, 0.286], [-4.718, 11.804, 0.286], [0.0, 9.08, 0.286], [-3.145, 9.08, 0.286], [1.573, 6.356, 0.286], [-1.573, 6.356, 0.286], [3.145, 3.632, 0.286], [0.0, 3.632, 0.286], [-1.573, 11.804, 2.252], [-4.718, 11.804, 2.252], [0.0, 9.08, 2.252], [-3.145, 9.08, 2.252], [1.573, 6.356, 2.252], [-1.573, 6.356, 2.252], [3.145, 3.632, 2.252], [0.0, 3.632, 2.252], [0.0, 10.896, 2.919], [-3.145, 10.896, 2.919], [1.573, 8.172, 2.919], [-1.573, 8.172, 2.919], [3.145, 5.448, 2.919], [0.0, 5.448, 2.919], [0.0, 0.0, 2.919], [1.573, 2.724, 2.919], [0.005, 10.894, 4.824], [-3.142, 10.897, 4.817], [1.575, 8.171, 4.817], [-1.57, 8.17, 4.816], [3.146, 5.45, 4.817], [0.002, 5.449, 4.831], [0.002, 0.005, 4.824], [1.573, 2.727, 4.816], [-1.57, 11.805, 5.373], [-4.711, 11.811, 5.383], [0.002, 9.073, 5.383], [-3.135, 9.082, 5.383], [1.581, 6.361, 5.386], [-1.577, 6.358, 5.385], [3.14, 3.636, 5.382], [0.0, 3.626, 5.385], [-1.564, 11.808, 7.338], [0.003, 9.055, 7.354], [-3.119, 9.081, 7.355], [1.588, 0.93, 7.354], [3.126, 3.646, 7.354], [1.596, 6.369, 7.362], [-0.003, 3.62, 7.36], [-1.584, 6.358, 7.36], [0.002, 0.016, 7.949], [-4.703, 8.164, 7.95], [0.012, 5.454, 7.941], [-3.135, 10.901, 8.01], [1.567, 2.736, 8.047], [-1.564, 8.159, 8.048], [3.15, 5.442, 8.044], [1.571, 8.178, 8.045], [-0.004, 0.053, 9.821], [-4.673, 8.14, 9.822], [0.021, 5.458, 9.81], [-3.117, 10.911, 9.918], [1.557, 2.764, 9.986], [-1.544, 8.136, 9.987], [-1.56, 2.721, 9.985], [-3.141, 5.458, 9.985], [-1.504, 11.843, 10.336], [1.579, 0.92, 10.42], [-3.132, 9.077, 10.42], [1.564, 6.349, 10.414], [-1.533, 6.288, 10.471], [-0.037, 3.697, 10.47], [3.163, 3.608, 10.479], [-0.01, 9.105, 10.481], [-0.863, 12.214, 12.098], [-0.76, 5.006, 12.246], [-3.196, 8.737, 12.569], [1.258, 1.032, 12.569], [1.612, 6.372, 12.527], [3.395, 2.903, 12.587], [-0.515, 9.658, 12.588], [-0.824, 7.254, 13.588], [1.161, 3.831, 13.591], [-2.815, 11.079, 13.776], [-2.115, 4.217, 14.822], [0.002, 0.642, 14.865], [-4.152, 7.847, 14.868], [-4.006, 10.398, 16.174], [0.108, 3.124, 16.075], [-1.949, 6.683, 16.079], [-1.633, 11.766, 16.146], [2.462, 4.479, 16.104], [0.396, 8.053, 16.083], [-1.802, 9.219, 17.273], [2.368, 1.991, 17.298], [0.291, 5.607, 17.3], [-5.215, 9.706, 18.557], [-1.006, 2.438, 18.509], [-3.113, 6.048, 18.501], [1.223, 1.308, 19.72], [-0.874, 4.913, 19.753], [-2.979, 8.564, 19.679], [3.567, 2.686, 19.731], [1.48, 6.291, 19.687], [-0.619, 9.904, 19.713], [-2.849, 11.059, 20.919], [1.373, 3.817, 20.968], [-0.77, 7.406, 20.918], [0.036, 0.634, 22.167], [-2.061, 4.232, 22.167], [-4.152, 7.879, 22.099], [0.17, 3.12, 23.354], [-1.962, 6.776, 23.333], [-3.996, 10.329, 23.314], [2.545, 4.489, 23.461], [0.43, 8.117, 23.3], [-1.648, 11.747, 23.317]]}}], "notes_on_the_results": {"notes": ["the search could add or remove atoms at the chemical potentials given, as if from a reservoir, and the interface energy includes what that gained; had the two crystals been their only source, with pure elements left over or the alloy's proportions shifted, the same cells would give 2.37 J/m², or less if those elements reacted in turn"]}, "run_times": ["structure search with the learned potential PET-MAD, 2 runs (170 to 200 atoms): 969 to 1,099 s each on 16 vCPUs (AMD EPYC).", "r²SCAN relaxation in our DFT code, 2 runs (170 to 200 atoms): 497 to 667 s each on 16 vCPUs (Intel Xeon).", "r²SCAN single point in our DFT code (170 atoms): 1,736 s on 16 vCPUs (Intel Xeon).", "r²SCAN single point in our DFT code (200 atoms): 440 s on 16 vCPUs (AMD EPYC)."]}